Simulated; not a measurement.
{"formula": "Ti6CuSe2", "space_group": "P-62m", "property": "electric field gradients and quadrupole couplings", "method": {"name": "r²SCAN", "program": "dft", "known_error": "In our tests on 74 crystals, 83 quadrupole couplings of various elements lay typically 10% from the measured ones, and within 25% four times in five, though small ones can be far off."}, "notes": ["The gradients are for atoms at rest. Vzz is the tensor's principal value of largest size. A coupling is the size of eQVzz/h, for the isotope's tabulated quadrupole moment Q (Stone, IAEA, INDC(NDS)-0833, 2021). A site's number counts its element's sites in the structure's order."], "caution": "Some of these results are doubtful; see the notes after them.", "values": {"sites": {"Ti1": {"Vzz_1e21_V_per_m2": -6.36, "asymmetry": 0.4, "isotope": "49Ti", "quadrupole_coupling_size_MHz": 38.0, "highest_NQR_line_MHz": 8.0}, "Ti2": {"Vzz_1e21_V_per_m2": 2.5, "asymmetry": 0.64, "isotope": "49Ti", "quadrupole_coupling_size_MHz": 14.9, "highest_NQR_line_MHz": 3.06}, "Cu": {"Vzz_1e21_V_per_m2": -1.07, "asymmetry": 0.0, "Vzz_axis": "along c", "isotope": "63Cu", "quadrupole_coupling_size_MHz": 5.68, "highest_NQR_line_MHz": 2.84}, "Se": {"Vzz_1e21_V_per_m2": -1.64, "asymmetry": 0.0}}}, "structure": {"cell": {"a": 6.839, "c": 3.498}, "sites": [["Ti", "3f", 0.4127, 0, 0], ["Ti", "3g", 0.7508, 0, 0.5], ["Cu", "1a", 0, 0, 0], ["Se", "2d", "1/3", "2/3", 0.5]], "relaxed_in": "r²SCAN", "starting_structure": "a calculated one from the Open Quantum Materials Database"}, "ground_state": {"method": "r²SCAN", "program": "dft", "energy_above_hull_meV_per_atom": 26, "magnetic_order": "none"}, "notes_on_the_results": {"notes": ["By Löwdin's projections, Cu's d orbitals hold 9.54 electrons, and dxy + dx²−y² − (dxz + dyz)/2 − dz² is +0.03, with z along the axis of Vzz. These counts move charge from anions to cations, so they compare only between sites with like neighbours, and to about 0.03 electron. A positive imbalance makes Vzz more positive, but uneven p orbitals, which aren't counted, often outweigh it.", "At Ti1, Ti2 and Se, a coarser mesh of k-points may change the gradient by up to a quarter, or by 0.04 × 10²¹ V/m² where it is small."]}, "run_times": {"this_property": ["r²SCAN single point with electric field gradients (9 atoms, 3,312 k-points): 22 s on 16 vCPUs (AMD EPYC).", "r²SCAN single point with electric field gradients (9 atoms, 1,800 k-points): 56 s on 4 vCPUs (AMD EPYC).", "r²SCAN single point (9 atoms, 896 k-points): 48 s on 4 vCPUs (AMD EPYC).", "Together these used 13 vCPU-minutes."]}}